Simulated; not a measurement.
{"formula": "Li4Sc3NpSe8", "space_group": "R-3m", "property": "Mössbauer parameters", "of": {"nucleus": "237Np"}, "method": {"name": "r²SCAN", "program": "dft", "known_error": "In our tests its isomer shifts missed 6 measured ones by 6 mm/s on average, of a range of 92."}, "notes": ["The parameters are for atoms at rest. They are calculated with harder PAW data than usual. Velocities are for the γ ray of 59.54 keV. The coupling is eQVzz, for the ground level's tabulated quadrupole moment Q of +3886 mb (Stone, IAEA, INDC(NDS)-0833, 2021).", "The isomer shift is against NpAl₂, from the density at the nucleus by a straight line that is fitted to the measured shifts of 6 sites. So few sites, of which only one is in a metal, make the known error itself unsure. The one of Np(VI) was missed by 16 mm/s when it was left out of the fit. We haven't compared this nucleus's calculated couplings with measured ones.", "Spin–orbit coupling is left out, which can move the gradients at and beside Np. In our tests it moved some heavy elements' by next to nothing, and Bi's in Bi₂Se₃ by over half.", "The gradients are those of the magnetic state, whose order, uneven filling of the orbitals or slight distortion can give a site a gradient or an asymmetry that the structure's symmetry forbids.", "The remaining notes are on the crystal's structure and ground state.", "A partly filled 5f shell has several states in r²SCAN, and a calculation can end in one that is up to 0.1 eV per atom above the lowest, with another gap and another ranking of the magnetic orders.", "The ground state's moments on neptunium are the spins alone, without the orbital moments that spin–orbit coupling brings. The real moments on neptunium, and their order, may be quite different, or they may vanish.", "r²SCAN puts the filled 5f levels of neptunium too high and the empty ones too low, so the real gap may be much wider than r²SCAN's.", "The ground state's band edges weren't searched for again with spin–orbit coupling, so its gap with that may be too wide. The ground state's two gaps alone don't show whether spin–orbit coupling has inverted the bands.", "With spin–orbit coupling a gap in r²SCAN is usually too narrow, unless the bands are inverted, so it needn't be nearer the real one than the gap without.", "r²SCAN can choose the wrong magnetic order, or give one to a crystal that really has none."], "values": {"sites": {"Np": {"isomer_shift_mm_per_s": 18, "quadrupole_coupling_mm_per_s": null}}}, "structure": {"cell": {"a": 7.895, "c": 19.258}, "sites": [["Li", "3a", 0, 0, 0], ["Li", "9e", 0.5, 0, 0], ["Sc", "9d", 0.5, 0, 0.5], ["Np", "3b", 0, 0, 0.5], ["Se", "6c", 0, 0, 0.2463], ["Se", "18h", 0.1584, 0.8416, 0.0845]], "relaxed_in": "r²SCAN", "starting_structure": "a calculated one from the Alexandria database"}, "ground_state": {"method": "r²SCAN", "program": "dft", "energy_above_hull_meV_per_atom": 22, "magnetic_order": "antiferromagnetic"}, "notes_on_the_results": {"notes": ["At Np the calculation gives a quadrupole coupling eQVzz of +18.12 mm/s, from Vzz = +9.26 along c and η = 0.00, with Vzz in 10²¹ V/m².", "No quadrupole coupling is given as a value, since the f shell may be partly filled, and this calculation can't be relied on for which of its orbitals are filled.", "No hyperfine field is given, since at Np it usually comes mostly from the 5f electrons' orbital moment, which needs spin–orbit coupling."]}, "run_times": {"this_property": ["r²SCAN single point with electric field gradients (32 atoms, 64 k-points, spin-polarised, 800 eV cutoff): 4.1 min on 16 vCPUs (Intel Xeon)."]}}